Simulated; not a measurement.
{"formula": "YbAg2Si2", "space_group": "I4/mmm", "property": "plasma frequency and Fermi velocity", "method": {"name": "r²SCAN", "program": "The DFT code and BoltzTraP2 26.3.1", "known_error": "In our tests on 28 metals, its plasma frequencies missed the measured ones by 13% in the median and were mostly too high, most of all in the magnets Fe and FeSn, at 1.7 and 2.6 times the measured."}, "notes": ["BoltzTraP2 interpolated the bands from 210 irreducible k-points. The sums over the Fermi surface are at 300 K, without spin–orbit coupling. The plasma frequency is Drude's, unscreened. All electrons are taken to have one mean free path λ, which isn't calculated. Correlations that make electrons heavier are left out.", "The remaining notes are on the crystal's structure and ground state.", "r²SCAN binds trivalent Yb too weakly, by about 0.6 eV for each Yb atom beyond its usual error, and divalent YbCl₂ by 0.4, in our tests against measurement. It also puts Yb's filled 4f levels too high, which narrows the gap of a compound of divalent Yb or closes it."], "caution": "The crystal's structure or ground state is in some doubt; see the notes after the results.", "structure": {"cell": {"a": 4.168, "c": 10.658}, "sites": [["Yb", "2a", 0, 0, 0], ["Ag", "4d", 0, 0.5, 0.25], ["Si", "4e", 0, 0, 0.3935]], "relaxed_in": "r²SCAN", "starting_structure": "a calculated one from the Materials Project"}, "values": {"plasma_frequency_eV": 4.39, "rms_fermi_velocity_1e5_m_per_s": 5.7, "resistivity_times_mean_free_path_1e-16_ohm_m2": 14.9, "lowest_plasma_frequency_eV": 4.13, "highest_plasma_frequency_eV": 4.88, "resistivity_times_mean_free_path_along_best_axis_1e-16_ohm_m2": 11.8, "resistivity_times_mean_free_path_along_worst_axis_1e-16_ohm_m2": 17.1}, "ground_state": {"method": "r²SCAN", "program": "dft", "energy_above_hull_meV_per_atom": 0, "magnetic_order": "none"}, "notes_on_the_results": {"notes": ["The plasma frequency is 4.13 eV in the ab plane and 4.88 along c, with a root mean square of 4.39.", "The resistivity times λ is 17.1 × 10⁻¹⁶ Ω m² in the ab plane and 11.8 along c, with a harmonic mean of 14.9.", "The remaining notes are on the crystal's structure and ground state.", "Spin–orbit coupling takes the ground state's density of states at the Fermi level from 0.45 to 0.91 per eV per atom. So large a change may come from a sharp peak, and is then unreliable."]}, "run_times": {"this_property": ["r²SCAN single point with band energies, 3 runs (5 atoms, 512 k-points): from 11 s (bands at 89 k-points) to 16 s (bands at 320 k-points) on 4 vCPUs (AMD EPYC), summing to 42 s.", "BoltzTraP2, band interpolation and Boltzmann transport, 2 runs (5 atoms, 9 bands): 21 s (89 irreducible k-points) and 22 s (210 irreducible k-points) on 4 vCPUs (Intel Xeon).", "Together these used 5.7 vCPU-minutes."]}}